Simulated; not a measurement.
{"formula": "BaNd2Ti3O10", "space_group": "P2_1/m", "property": "a calculation that gave no result", "of": "the electronic and static permittivities, Born charges and optical vibrations at Γ", "method": {"name": "the dielectric response, starting from the crystal as relaxed in HSE06+D3", "program": "Our DFT code and perhaps", "in_general": "Perturbation theory gives the electronic permittivity and, except in most magnets, the Born charges. Where it can't take the ground state's functional, another stands in. Harmonic vibrations give the ions' part. Against measurements, r²SCAN's electronic permittivity was typically 5% off (HSE06's 2%), at worst 31% high or 66% low, and the top frequency 3%. Across 120 crystals, r²SCAN's static permittivity was typically 4% off below 20, and 21% above. Our DFT code gives the electrons' response and force constants. A repeat uses VASP. Our own scripts take slopes where runs give only forces or Berry phases, impose symmetry and sum rules, find the modes, and apply Gonze and Lee's formulas.", "caveats": ["Our PAW files hold the 4f electrons of Nd in the core, as those of a trivalent ion, so its 4f moments and levels are left out unless a method treats that shell by name."]}, "notes": ["Its times may leave out other runs that it had begun."], "structure": {"cell": {"a": 7.616, "b": 7.542, "c": 14.259, "beta": 97.55}, "sites": [["Ba", "2e", 0.1354, 0.25, 0.5161], ["Ba", "2e", 0.6313, 0.25, 0.5457], ["Nd", "2e", 0.2252, 0.25, 0.8491], ["Nd", "2e", 0.2909, 0.25, 0.1494], ["Nd", "2e", 0.7068, 0.25, 0.8461], ["Nd", "2e", 0.7996, 0.25, 0.1483], ["Ti", "2a", 0, 0, 0], ["Ti", "2b", 0.5, 0, 0], ["Ti", "4f", 0.0709, 0.5009, 0.2916], ["Ti", "4f", 0.4229, 0.5038, 0.7057], ["O", "2e", 0.08, 0.25, 0.286], ["O", "2e", 0.4178, 0.25, 0.723], ["O", "2e", 0.5612, 0.25, 0.2534], ["O", "2e", 0.5576, 0.25, 1.021], ["O", "2e", 0.9342, 0.25, 0.9806], ["O", "2e", 0.9454, 0.25, 0.7533], ["O", "4f", 0.0449, 0.0426, 0.1321], ["O", "4f", 0.0906, 0.5413, 0.4125], ["O", "4f", 0.1857, 0.5068, 0.7445], ["O", "4f", 0.2477, 0.0585, 0.992], ["O", "4f", 0.3185, 0.5108, 0.27], ["O", "4f", 0.3859, -0.0014, 0.5832], ["O", "4f", 0.4839, 0.468, 0.868]], "relaxed_in": "HSE06+D3", "starting_structure": "a calculated one from the Materials Project"}, "notes_on_the_results": {"notes": ["It was stopped before it finished."]}, "run_times": {"this_calculation": ["Our DFT code, HSE06+D3 DFPT Γ-point phonons with their ground state (64 atoms, 9 k-points): 6.2 h on 32 vCPUs (AMD EPYC).", "Our DFT code, r²SCAN DFPT Γ-point phonons with their ground state (64 atoms, 9 k-points): 2.9 h on 16 vCPUs (Intel Xeon).", "Our DFT code, r²SCAN DFPT Γ-point phonons with their ground state, unfinished (64 atoms, 24 k-points): 6.7 h on 16 vCPUs (Intel Xeon).", "Together these used 351 vCPU-hours."]}}